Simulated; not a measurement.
{"formula": "Lu2Sn2O7", "space_group": "Fd-3m", "property": "point defect", "of": {"defect": "Cl on O's site", "site": ["O", "8a", 0.125, 0.125, 0.125]}, "method": {"name": "r²SCAN supercell at one k-point, searched from several starting structures in PBEsol, corrected for its size, and set against HSE06's band edges", "program": "VASP 6.6.1, with our DFT code for the band edges and the permittivity, and pydefect 0.10.1 for the correction", "known_error": "Twenty donors' levels were 0.15 eV from measured ones on average, but the seven deeper than 0.1 eV were 0.4 off and the worst 1.4; formation energies were 0.5 eV off for Schottky and Frenkel pairs, nearly all in halides, and a like calculation of neutral oxygen vacancies was 0.8 eV off."}, "notes": ["Cl₂ and O₂ are taken as no richer than at 1000 K and 1 bar, and all else is at 0 K.", "The remaining notes are on the crystal's structure and ground state.", "The gap in r²SCAN is typically 20 to 30% too narrow, by our tests."], "caution": "Some of these results are doubtful; see the notes after them.", "values": {"host_band_gap_eV": 4.42, "stable_charges": [1, -1], "further_charges_may_be_stable": true, "transition_levels": [{"charges": "+1/-1", "above_valence_band_eV": 4.19, "below_conduction_band_eV": 0.22}], "formation_energy_with_fermi_level_at_valence_band_top_eV": {"+1": 0.15, "-1": 8.54}, "formation_energy_with_fermi_level_in_mid_gap_eV": 2.36, "growth_for_these_energies": {"favours_the_defect": "most", "chemical_potentials_from_elements_at_0_K_eV": {"Cl": -1.81, "O": -2.8}, "in_equilibrium_with": ["elemental Sn", "solid SnO₂ from the Materials Project", "solid LuOCl (structure by analogy)"]}}, "structure": {"origin_choice": 2, "cell": {"a": 10.3}, "sites": [["Lu", "16c", 0, 0, 0], ["Sn", "16d", 0.5, 0.5, 0.5], ["O", "8a", 0.125, 0.125, 0.125], ["O", "48f", 0.4098, 0.125, 0.125]], "relaxed_in": "r²SCAN", "starting_structure": "a calculated one from the Materials Project"}, "ground_state": {"method": "r²SCAN", "program": "our DFT code", "energy_above_hull_meV_per_atom": 0, "magnetic_order": "none"}, "notes_on_the_results": {"notes": ["Charges from +1 to −1 were calculated, in a supercell of 88 atoms whose images lie 10.3 Å apart. There, at one mean-value k-point, away from Γ, VASP relaxed eleven defect structures with PBEsol, and then, with r²SCAN, the best at each charge that the defect held. A relaxation stops, often at its first step in the second functional, once it is predicted to gain under 4 meV more in the first or 8 meV in the second, and that gain is counted. One that runs out of steps may have up to 50 meV left. The size correction (after Kumagai and Oba) uses a static permittivity of 21. Of two sites it is on the one that is lowest at a charge of +1, by 0.01 eV in PBEsol. Its other charges were started only there, and on another site its levels may differ.", "Aligned by the mean electrostatic potential, HSE06's valence-band top lies 0.72 eV below r²SCAN's, and its conduction-band bottom 0.21 eV above r²SCAN's, whose gap is 3.49 eV with the supercell's settings. These values leave out spin–orbit coupling, which narrows the ground state's gap by 0.02 eV. Unless it is said below, a deep level stays put while those edges move, so its depth changes by that edge's shift.", "The level (+1/−1) takes more than one electron at once, but there the charge 0 lies 0.07 eV higher with its electron self-trapped (and its self-interaction taken out), so near that a negative U isn't shown.", "At a charge of +1, it has 4 Lu at 2.50 Å and 6 O at 2.97 Å, where O had 4 Lu at 2.23 Å and 6 O at 2.93 Å. At a charge of −1, it has 4 Lu at 2.49 to 2.54 Å and 2 O at 2.91 to 3.02 Å, where O had 4 Lu at 2.23 Å and 2 O at 2.93 Å.", "The following capture's numbers are only for information, and aren't settled, since one of its two states is never stable. At a charge of 0 the defect can capture a hole from the valence-band top, which frees 4.27 eV. The atoms then move, by 4.3 amu^½ Å in mass-weighted distance, and give 1.75 eV to phonons, so the emission peaks at 2.51 eV. Of that relaxation, 0.31 eV is the correction for the cell's size, mostly for the ions' polarisation beyond it. The motion and its forces are only those within the cell. By the forces that set off that motion, the phonons' mean energy is 49 meV, and so the Huang–Rhys factor is 36. That makes the band 0.69 eV wide at half its height in the cold, and 0.80 eV at 300 K. The two states' parabolas cross 0.90 eV up, which is the classical barrier to capture without light. Any error in HSE06's gap passes into these energies. This capture is at the level (+1/0), 4.27 eV above the valence-band top and 0.15 eV below the conduction-band bottom. That isn't among the levels above, since the state at a charge of 0 misses being stable by 0.07 eV where it comes nearest. In that state the electron traps itself. 34% of its orbital is on one Sn, with 36% in all on three O nearby. The Sn's 6 bonds to O, of 2.02 to 2.07 Å, lengthen by between 0.04 and 0.16 Å. The Sn moves 0.21 Å relative to those neighbours.", "At a charge of −1 the extra electrons spread widely from each of the search's usual starting structures that settled in PBEsol, whose conduction band lies too low. So three distorted starting structures were relaxed again at a k-point where that band lies 1.01 eV higher. The lowest structure that kept those electrons localised was relaxed in r²SCAN at the usual k-point, and kept them there too.", "With the Fermi level at the valence-band top, the formation energy is 4.42 eV at a charge of 0. By these runs that charge is never stable.", "Only the nearest neighbours are listed, so longer bonds may be left out. HSE06 often makes so wide a gap too narrow, by a few tenths of an eV or, in the widest, by over 2 eV, so levels may lie further from one edge or both than is given, and one just inside the true gap may be missed. The edges' error also passes into the formation energies of charged states, and of those with a shallow or localised carrier."]}, "run_times": {"this_property": ["Our DFT code, r²SCAN single point (22 atoms, 4×4×4 k-mesh): 11 s on 4 vCPUs (AMD EPYC).", "Our DFT code, HSE06 single point (22 atoms, 3×3×3 k-mesh): 21 s on 16 vCPUs (AMD EPYC).", "Our DFT code, r²SCAN single point with band energies (22 atoms, 4×4×4 k-mesh, bands at 4 k-points): 11 s on 4 vCPUs (AMD EPYC).", "Our DFT code, r²SCAN DFPT Γ-point phonons, permittivity and Born charges with their ground state (22 atoms, 4×4×4 k-mesh, further k-points of its own for the field's response): 65 s on 16 vCPUs (AMD EPYC).", "pydefect, finite-size charge corrections, 14 runs: 2 to 5 s each on 4 vCPUs, summing to 38 s.", "Its runs, timed or not, include those on the perfect crystal, and any on an element, but not those behind its hull of competing phases."]}}